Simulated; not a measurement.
{"formula": "Zr5Co6Zn", "space_group": "Immm", "property": "magnetic ground state among collinear orders", "method": {"name": "r²SCAN", "program": "dft", "known_error": "On metals of V to Ni other than oxides and halides in our tests, it told rightly whether a magnet has a net moment or is an antiferromagnet in 82 of 96, made strong magnets' net moments 14% too large on average, and gave moments to 13 of 22 that have no magnetic order. Its competing phases and elements may have used any of our builds. Put on one zero, their energies agreed within 0.13 meV per atom in nine of ten, but about one magnetic run in fifty ended in another state."}, "notes": ["The moments are spins alone, and a site's is that within a sphere whose radius is about 0.4 of its atom's shortest bond.", "A label such as Zr1 counts that element's sites, in the structure's order.", "The polarisation is averaged over about 0.1 eV.", "Moments that are too large can reverse the polarisation's sign, as they do in iron.", "r²SCAN puts the magnetic metals Cr, Fe and Co too low in energy beside many of their compounds, so one that has been made can seem unstable, most of all where that element is among its competing phases.", "In our tests r²SCAN made most magnetic metals' net moments too large, a few by over half. A weak moment can be several times too large, and even a large one may not be real."], "caution": "Some of these results are doubtful; see the notes after them.", "structure": {"cell": {"a": 4.445, "b": 6.33, "c": 13.362}, "sites": [["Zr", "2a", 0, 0, 0], ["Zr", "4i", 0, 0, 0.346], ["Zr", "4j", 0.5, 0, 0.1704], ["Co", "4h", 0, 0.2639, 0.5], ["Co", "8l", 0, 0.2455, 0.1689], ["Zn", "2d", 0.5, 0, 0.5]], "relaxed_in": "r²SCAN", "starting_structure": "a guess, made by putting other elements into a known structure and scaling its cell"}, "values": {"magnetic_order": "ferromagnetic", "kind_of_order_is_decided_in_this_method": true, "net_moment_μB_per_formula_unit": 4.42, "magnetisation_T": 0.27, "site_moments_μB": {"Zr1": -0.23, "Zr2": -0.25, "Zr3": -0.27, "Co1": 1.21, "Co2": 1.32, "Zn": -0.04}, "spin_polarisation_at_fermi_level_percent": 63, "list_of_orders": [{"order": "parallel spins", "energy_meV_per_magnetic_atom": 0}, {"order": "spins opposed in none of the Co1–Co1 pairs at 2.99 Å, 2/3 of the Co2–Co2 pairs at 3.11 Å and all of the Co1–Co2 pairs at 4.43 Å", "energy_meV_per_magnetic_atom": 35}, {"order": "spins opposed in none of the Co1–Co1 pairs at 2.99 Å, 1/3 of the Co2–Co2 pairs at 3.11 Å and all of the Co1–Co2 pairs at 4.43 Å", "energy_meV_per_magnetic_atom": 60}, {"order": "spins opposed in all of the Co1–Co1 pairs at 2.99 Å, 1/3 of the Co2–Co2 pairs at 3.11 Å and none of the Co1–Co2 pairs at 4.43 Å", "energy_meV_per_magnetic_atom": 67}]}, "ground_state": {"method": "r²SCAN", "program": "dft", "energy_above_hull_meV_per_atom": 30}, "notes_on_the_results": {"notes": ["By their coarse meshes of k-points, the list's energies can be several meV off.", "The opposed moments on Zr are too small to count in the order's name, and over 0.5 μB they would make it ferrimagnetic.", "This is the lowest state found from 19 collinear starts. The list's distances and energies, per Co, are from rougher runs with fewer k-points, on the structure relaxed from parallel spins. With the two compared states relaxed and with the full k-points, the best other state of short period (spins opposed in none of the Co1–Co1 pairs at 2.99 Å, 1/3 of Co2–Co2 at 3.11 Å and all of Co1–Co2 at 4.43 Å) lies 56 meV per Co higher. An order that turns over less often, as with two layers up and two down, or unevenly, as with one spin in four, lies closer to parallel spins, at +30 meV per Co with the full k-points, but isn't counted as the best other state. The list leaves out further states, from +66 up."]}}